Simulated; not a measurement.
{"formula": "TaAsO4", "space_group": "Pc", "property": "electric field gradients and quadrupole couplings", "method": {"name": "r²SCAN", "program": "dft", "known_error": "In our tests on 74 crystals, 83 quadrupole couplings of various elements lay typically 10% from the measured ones, and within 25% four times in five, though small ones can be far off."}, "notes": ["The gradients are for atoms at rest. Vzz is the tensor's principal value of largest size. A coupling is the size of eQVzz/h, for the isotope's tabulated quadrupole moment Q (Stone, IAEA, INDC(NDS)-0833, 2021). A site's number counts its element's sites in the structure's order.", "Spin–orbit coupling is left out, which can move the gradients at and beside Ta. In our tests it moved some heavy elements' by next to nothing, and Bi's in Bi₂Se₃ by over half.", "The remaining notes are on the crystal's structure and ground state.", "In a wide-gap oxide of Ti, V, Nb, Ta, Mo or W, the gap in r²SCAN is typically 0 to 15% below the measured edge of absorption, by our tests."], "values": {"sites": {"Ta": {"Vzz_1e21_V_per_m2": -17.9, "asymmetry": 0.43, "isotope": "181Ta", "quadrupole_coupling_size_MHz": 1374, "highest_NQR_line_MHz": 289}, "As": {"Vzz_1e21_V_per_m2": -24.1, "asymmetry": 0.07, "Vzz_axis": "at 59° to its shortest bond (to O)", "isotope": "75As", "quadrupole_coupling_size_MHz": 181, "highest_NQR_line_MHz": 90.7}, "O1": {"Vzz_1e21_V_per_m2": 7.41, "asymmetry": 0.6, "isotope": "17O", "quadrupole_coupling_size_MHz": 4.59, "highest_NQR_line_MHz": 1.3}, "O2": {"Vzz_1e21_V_per_m2": 9.15, "asymmetry": 0.17, "isotope": "17O", "quadrupole_coupling_size_MHz": 5.67, "highest_NQR_line_MHz": 1.69}, "O3": {"Vzz_1e21_V_per_m2": 8.25, "asymmetry": 0.19, "isotope": "17O", "quadrupole_coupling_size_MHz": 5.11, "highest_NQR_line_MHz": 1.52}, "O4": {"Vzz_1e21_V_per_m2": -1.67, "asymmetry": 0.69, "isotope": "17O", "quadrupole_coupling_size_MHz": 1.03, "highest_NQR_line_MHz": 0.288}}}, "structure": {"cell": {"a": 5.088, "b": 5.487, "c": 5.664, "beta": 101.32}, "sites": [["Ta", "2a", 0, 0.1617, 0], ["As", "2a", 0.4491, 0.3128, 0.5868], ["O", "2a", 0.238, 0.1119, 0.7232], ["O", "2a", 0.2455, 0.4212, 0.109], ["O", "2a", 0.7094, 0.3632, 0.85], ["O", "2a", 0.8493, 0.1043, 0.2781]], "relaxed_in": "r²SCAN", "starting_structure": "a calculated one from the Materials Project"}, "ground_state": {"method": "r²SCAN", "program": "dft", "energy_above_hull_meV_per_atom": 59, "magnetic_order": "none"}, "notes_on_the_results": {"notes": ["Among the atoms of As, Vzz lies along 2 different directions.", "By Löwdin's projections, As's p orbital along the axis of Vzz holds 0.90 electrons, and the two across it 0.56 each on average. These counts move charge from anions to cations, so they compare only between sites with like neighbours, and to about 0.03 electron. In our tests such counts followed large changes of a gradient, but not always those of about 10%.", "The remaining notes are on the crystal's structure and ground state.", "Another structure of this formula, one built by analogy with a form of BiTaO₄, in space group P-1, lies 35 meV per atom below the crystal."]}, "run_times": {"this_property": ["r²SCAN single point with electric field gradients (12 atoms, 280 k-points): 23 s on 4 vCPUs (AMD EPYC).", "r²SCAN single point (12 atoms, 280 k-points): 42 s on 4 vCPUs (Intel Xeon).", "Together these used 4.3 vCPU-minutes."]}}